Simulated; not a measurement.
{"material": "Ho on In₂AsP(001)", "family": "semiconductors under one contact", "design": {"semiconductor": "In2AsP", "face": "(001)", "contact": "Ho"}, "name": "Ho on In₂AsP(001)", "semiconductor": "In2AsP", "semiconductor_face": "(001)", "contact": "Ho", "contact_structure": "hcp", "contact_space_group": "P6_3/mmc", "spin": "none, so any magnetic order is left out", "terminating_element": null, "segregated_element": null, "method": "Periodic cells of alternating semiconductor and contact, each with two interfaces and its own orientation of the contact, which takes the strain. The learned potential PET-MAD chose each cell's endings and arrangement. Our DFT code then relaxed all but the semiconductor's middle in r²SCAN (PAW, 480 eV). A barrier joins r²SCAN's Fermi level to the bulk's HSE06 band edges through the electrostatic potential in that middle, with spin–orbit coupling in the valence edge. It and the interface energy are means of the cell's two interfaces. The interface energy is against the bulk semiconductor and the strained contact, whose strain energy is the learned potential's, at the chemical potentials given, which are in the middle of any range that is left free, and against the pure element for any added atoms. That with no reservoir has each cell at the potentials that favour it least, of those that the two crystals allow with the difference between the two mixed elements held as given. A relaxation has settled once its forces are under 0.12 eV/Å and the next step promises under 0.03 eV, or once they are under 0.35 eV/Å and two steps have gained under 0.03 eV.", "check_against_measurements": {"summary": "The calculated electron barriers were compared with 84 published values, for cleanly laid metals and a few silicides on 16 semiconductors, and their difference between two semiconductors under one contact was 0.42 eV off (root mean square), or 0.38 eV without two partly finished cases. Diamond, SiC, GaN and ZnO were then set aside, as their barriers had been 0.6 to 1.2 eV off in separate checks of changing the contact, and on the other eleven it was 0.30 eV off, against 0.58 eV for predicting none, with barriers that were 0.16 eV too low on average, and nearly 0.4 eV on ZnS, ZnTe and CdTe. The difference between two contacts on one III–V crystal was worse than predicting none, and so was that between two nitrides or other such compounds on Si or Ge. On Ge, counting a later comparison, six of the seven contacts that were calculated under 0.35 eV measure 0.49 to 0.60. The ordered alloys, InAs, GaSb, AlSb, AlP, BP, BAs, BeTe, CdSe, the polar faces of CdS, compound contacts on any of these but Si and Ge, hole barriers, interface energies and the effect of changing the face are unchecked.", "properties": {"electron barrier": {"bar": "missed, with an error in a change of 0.42 eV, against a bar of 0.40 and 1.50 for predicting no change, once two partly finished cases are counted", "least_change_taken_as_resolved": "0.45 eV"}}, "failed": {"a barrier's change between two contacts on one III–V crystal": "an error in a change of 0.22 eV, against a bar of 0.40 and 0.17 for predicting no change", "a barrier's change between two nitrides or other such compounds on Si or Ge": "an error in a change of 0.36 eV, against a bar of 0.40 and 0.26 for predicting no change"}}, "known_limit": "Where our DFT code holds a lanthanide's 4f shell in the core, it uses pslibrary's PAW files with an added f projector. That projector was set by agreement with VASP, so a repeat in VASP isn't wholly independent.", "notes": ["arsenic's chemical potential is against its layers as r²SCAN relaxed them, which lie much further apart than in grey arsenic", "the 4f electrons of Ho are held in the core, as for a trivalent atom", "every interface is clean and at 0 K; the search lets the outer 3 to 4 Å of each crystal mix, which for a reactive metal can take up most or all of the contact, as that may be only 11 Å thick", "the search is short and can miss the lowest arrangement, and the barriers have no image lowering or band bending", "the k-mesh is shifted to leave out the zone's centre, so states at a band's very edge aren't sampled; a negative barrier means that the Fermi level lies in the band, and its size is rough", "VASP supplied the band edges' small steps from the k-mesh to the true extrema, and the spin–orbit shift", "the learned potential was given Y in place of Ho", "the two mixed elements' chemical potentials differ as the energies of formation of InAs and InP do, or as nearly as the contact allows", "In₂AsP is an ordered crystal, which stands for the alloy with equal parts"], "caution": "Some of these results are doubtful; see the notes after them.", "electron_barrier_eV": -0.5, "hole_barrier_eV": 1.25, "hse06_band_gap_eV": 0.75, "interface_energy_J_per_m2": -3.27, "interface_energy_with_no_reservoir_J_per_m2": -2.94, "values_are": "means over the cells", "cells_without_a_result": 0, "barrier_standard_error_eV": 0.16, "barrier_standard_error_is": "from the difference between a cell's two interfaces", "chemical_potentials_against_the_elements_eV": {"In": -0.37, "As": -0.39, "P": -0.37, "Ho": 0.0}, "cells": [{"contact_face": "(0001)", "contact_strains_percent": [-0.1, -3.9], "area_angstrom2": 54.1, "formula": "As17Ho29In27P16", "electron_barrier_eV": -0.5, "hole_barrier_eV": 1.25, "interface_energy_J_per_m2": -3.27, "rough_electron_barriers_at_the_semiconductors_upper_and_lower_faces_from_the_field_in_its_middle_eV": [-0.66, -0.34], "k_mesh": [6, 4, 1], "largest_force_eV_per_angstrom": 0.088, "relaxation_settled": true, "thickest_mixed_layer_angstrom": 5.8, "contact_atoms": 29, "contact_atoms_over_3.6_angstrom_from_the_semiconductors": 7, "structure_from_the_learned_potential": {"lattice_angstrom": [[4.247, 4.248, 0.0], [-8.495, 4.248, 0.0], [0.224, 1.613, 44.953]], "species": ["Ho", "Ho", "Ho", "Ho", "Ho", "P", "P", "P", "P", "Ho", "Ho", "Ho", "As", "In", "In", "In", "Ho", "As", "As", "As", "In", "In", "In", "P", "P", "P", "In", "In", "In", "As", "As", "As", "In", "In", "In", "P", "P", "P", "In", "In", "In", "As", "As", "As", "In", "In", "In", "P", "P", "P", "In", "In", "In", "As", "As", "As", "In", "In", "In", "P", "P", "P", "In", "In", "In", "Ho", "Ho", "Ho", "Ho", "Ho", "Ho", "As", "As", "As", "Ho", "Ho", "Ho", "Ho", "As", "Ho", "Ho", "Ho", "Ho", "Ho", "Ho", "Ho", "Ho", "Ho", "Ho"], "cartesian_positions_angstrom": [[-2.713, 2.791, -18.384], [-2.107, 6.184, -18.252], [-5.275, 5.25, -17.792], [-0.17, 0.286, -17.72], [0.32, 4.065, -16.966], [-4.665, 2.894, -16.451], [-1.74, 1.662, -16.05], [-3.778, 6.621, -15.984], [1.377, 1.732, -15.909], [-2.716, 4.138, -15.023], [-6.348, 3.798, -14.481], [2.644, 3.531, -14.374], [-0.051, 4.714, -14.107], [-0.26, 2.069, -13.635], [-4.232, 5.059, -12.361], [-4.15, 8.099, -11.798], [0.022, 5.98, -11.625], [-2.121, 4.256, -10.704], [-6.144, 4.173, -10.528], [2.03, 4.256, -10.562], [-2.163, 6.244, -8.904], [-6.376, 6.375, -8.963], [-2.074, 2.144, -8.936], [-4.247, 2.124, -7.501], [-4.247, 6.372, -7.501], [0.0, 2.124, -7.501], [-4.247, 4.248, -6.048], [0.0, 0.0, -6.048], [0.0, 4.248, -6.048], [-6.371, 4.248, -4.501], [2.124, 4.248, -4.501], [-2.124, 4.248, -4.501], [-2.124, 6.372, -2.952], [-6.371, 6.372, -2.952], [-2.124, 2.124, -2.952], [-4.247, 2.124, -1.5], [-4.247, 6.372, -1.5], [0.0, 2.124, -1.5], [-4.247, 4.248, -0.047], [0.0, 0.0, -0.047], [0.0, 4.248, -0.047], [-6.371, 4.248, 1.5], [2.124, 4.248, 1.5], [-2.124, 4.248, 1.5], [-2.124, 6.372, 3.048], [-6.371, 6.372, 3.048], [-2.124, 2.124, 3.048], [-4.247, 2.124, 4.501], [-4.247, 6.372, 4.501], [0.0, 2.124, 4.501], [-4.247, 4.248, 5.954], [0.0, 0.0, 5.954], [0.0, 4.248, 5.954], [-6.371, 4.248, 7.501], [2.124, 4.248, 7.501], [-2.124, 4.248, 7.501], [-2.098, 6.371, 9.01], [-6.392, 6.376, 9.008], [-2.144, 2.124, 9.027], [-4.237, 6.355, 10.521], [-0.019, 2.155, 10.561], [-0.01, 6.288, 10.603], [4.23, 4.259, 12.057], [-4.205, 4.242, 12.077], [-0.105, 4.169, 12.297], [-6.363, 6.373, 12.693], [-2.128, 6.413, 12.735], [-2.207, 2.025, 12.779], [-8.446, 4.314, 15.122], [-4.274, 4.318, 15.151], [-0.162, 4.004, 15.532], [2.242, 2.221, 15.559], [-2.103, 6.396, 15.61], [-2.394, 2.015, 15.639], [-4.635, 2.379, 18.085], [2.535, 5.031, 18.149], [-3.763, 6.506, 18.025], [-6.849, 5.519, 18.16], [-0.145, 3.667, 18.674], [-6.099, 3.573, 20.986], [-2.584, 4.317, 20.523], [-0.226, 1.834, 21.11], [-5.301, 7.023, 21.068], [0.66, 5.231, 21.164], [-3.341, 6.292, 23.721], [-4.177, 2.903, 23.939], [2.608, 4.684, 24.223], [-6.734, 5.498, 23.942], [-0.77, 3.771, 23.785]]}, "structure_relaxed_in_r2scan": {"lattice_angstrom": [[4.247, 4.248, 0.0], [-8.495, 4.248, 0.0], [0.385, 1.661, 44.637]], "species": ["Ho", "Ho", "Ho", "Ho", "Ho", "P", "P", "P", "P", "Ho", "Ho", "Ho", "As", "In", "In", "In", "Ho", "As", "As", "As", "In", "In", "In", "P", "P", "P", "In", "In", "In", "As", "As", "As", "In", "In", "In", "P", "P", "P", "In", "In", "In", "As", "As", "As", "In", "In", "In", "P", "P", "P", "In", "In", "In", "As", "As", "As", "In", "In", "In", "P", "P", "P", "In", "In", "In", "Ho", "Ho", "Ho", "Ho", "Ho", "Ho", "As", "As", "As", "Ho", "Ho", "Ho", "Ho", "As", "Ho", "Ho", "Ho", "Ho", "Ho", "Ho", "Ho", "Ho", "Ho", "Ho"], "cartesian_positions_angstrom": [[-2.75, 2.857, -18.344], [-2.171, 6.263, -18.188], [-5.318, 5.315, -17.731], [-0.168, 0.332, -17.689], [0.282, 4.106, -16.946], [-4.688, 2.958, -16.462], [-1.748, 1.721, -16.119], [-3.805, 6.645, -15.916], [1.335, 1.781, -15.825], [-2.756, 4.145, -15.023], [-6.332, 3.809, -14.503], [2.603, 3.628, -14.364], [-0.102, 4.864, -14.128], [-0.421, 2.188, -13.557], [-4.259, 5.014, -12.319], [-4.108, 8.069, -11.87], [0.054, 5.92, -11.616], [-2.091, 4.22, -10.735], [-6.138, 4.128, -10.491], [2.062, 4.213, -10.589], [-2.16, 6.197, -8.929], [-6.379, 6.344, -8.991], [-2.069, 2.113, -8.975], [-4.247, 2.124, -7.501], [-4.247, 6.372, -7.501], [0.0, 2.124, -7.501], [-4.247, 4.248, -6.048], [0.0, 0.0, -6.048], [0.0, 4.248, -6.048], [-6.371, 4.248, -4.501], [2.124, 4.248, -4.501], [-2.124, 4.248, -4.501], [-2.124, 6.372, -2.952], [-6.371, 6.372, -2.952], [-2.124, 2.124, -2.952], [-4.247, 2.124, -1.5], [-4.247, 6.372, -1.5], [0.0, 2.124, -1.5], [-4.247, 4.248, -0.047], [0.0, 0.0, -0.047], [0.0, 4.248, -0.047], [-6.371, 4.248, 1.5], [2.124, 4.248, 1.5], [-2.124, 4.248, 1.5], [-2.124, 6.372, 3.048], [-6.371, 6.372, 3.048], [-2.124, 2.124, 3.048], [-4.247, 2.124, 4.501], [-4.247, 6.372, 4.501], [0.0, 2.124, 4.501], [-4.247, 4.248, 5.954], [0.0, 0.0, 5.954], [0.0, 4.248, 5.954], [-6.371, 4.248, 7.501], [2.124, 4.248, 7.501], [-2.124, 4.248, 7.501], [-2.114, 6.369, 9.041], [-6.402, 6.377, 9.041], [-2.169, 2.123, 9.055], [-4.255, 6.359, 10.534], [-0.04, 2.158, 10.578], [-0.03, 6.316, 10.614], [4.172, 4.258, 12.08], [-4.225, 4.249, 12.128], [-0.127, 4.174, 12.326], [-6.399, 6.363, 12.768], [-2.162, 6.414, 12.818], [-2.248, 2.026, 12.882], [-8.497, 4.269, 15.146], [-4.318, 4.32, 15.163], [-0.218, 3.947, 15.559], [2.175, 2.187, 15.554], [-2.124, 6.391, 15.638], [-2.434, 1.997, 15.698], [-4.524, 2.361, 18.054], [2.597, 4.98, 18.16], [-3.666, 6.569, 18.082], [-6.772, 5.541, 18.16], [-0.226, 3.673, 18.591], [-6.017, 3.595, 20.901], [-2.556, 4.329, 20.566], [-0.175, 1.853, 21.024], [-5.189, 7.063, 21.023], [0.716, 5.184, 21.036], [-3.322, 6.317, 23.58], [-4.11, 2.886, 23.762], [2.653, 4.705, 24.042], [-6.708, 5.527, 23.731], [-0.681, 3.79, 23.624]]}}], "notes_on_the_results": {"notes": ["in cell 1 the two interfaces together are rich in the semiconductor's anions, as the search could choose among a face's endings and add atoms; a real contact with fewer to draw on could have another barrier", "at electron barriers under 0.10 eV the Fermi level is inside r²SCAN's own conduction band, whose electrons may hold the barrier up", "in its cell the two crystals have mixed, so the interface isn't abrupt: the barrier there is that of the mixed layer found, and not of the contact's own crystal and face, and the interface energy includes the heat of that reaction, as far as this thin cell and short search let it go", "the search could add or remove atoms at the chemical potentials given, as if from a reservoir, and the interface energy includes what that gained; had the two crystals been their only source, with pure elements left over or the alloy's proportions shifted, the same cells would give −2.94 J/m², or less if those elements reacted in turn", "along (001) this ordered alloy is a stack of pure planes, and the search tried only three of each face's four endings, so which parent compound's layer meets the contact, and a surplus of up to a plane, may come from that limit or from only a slight preference"]}, "run_times": ["structure search with the learned potential PET-MAD (89 atoms): 322 s on 16 vCPUs (Intel Xeon).", "r²SCAN relaxation in our DFT code (89 atoms): 105 s on 16 vCPUs (AMD EPYC).", "r²SCAN single point in our DFT code (89 atoms): 760 s on 16 vCPUs (AMD EPYC)."]}